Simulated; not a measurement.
{"formula": "Co5AlO8", "space_group": "R-3m", "property": "refractive index and optical absorption", "method": {"name": "r²SCAN+U by independent particles, moved to HSE06's gap, without excitons, local fields, phonons or spin–orbit coupling", "program": "dft", "known_error": "We have no test on magnets, and in our tests on 54 other crystals with direct gaps over 1.2 eV, it missed the refractive index measured below the gap by 3% on average."}, "notes": ["In a magnet one shift for all transitions is crude, and those within an ion's own shell, which colour many such crystals, are missing.", "The onsets share the error of HSE06's gap. In our tests on 44 magnetic insulators of 3d metals, HSE06 missed the measured gap, mostly an edge of absorption, by 0.7 eV on average, and was usually too wide.", "The remaining notes are on the crystal's structure and ground state.", "In our tests on oxides, the gap in r²SCAN with a U missed measured ones by 0.5 eV on average, and was about as often too wide as too narrow.", "r²SCAN+U can choose the wrong magnetic order, or give one to a crystal that really has none."], "values": {"refractive_index_at_long_wavelengths": 2.26, "electronic_permittivity": 5.12, "refractive_index_at_589_nm": 2.38, "refractive_index_at_589_nm_by_polarisation": {"across c": 2.38, "along c": 2.37}, "birefringence_at_long_wavelengths": 0.02, "birefringence_at_589_nm": 0.015, "abbe_number": 14, "onset_of_direct_absorption_at_1_per_μm_eV": 3.49, "onset_above_band_gap_eV": 0.12, "onset_of_direct_absorption_at_10_per_μm_eV": 3.66, "direct_absorption_at_589_nm_per_μm": 0, "efficiency_of_an_ideal_solar_cell_0.5_μm_thick_by_direct_absorption_percent": 1.3}, "structure": {"cell": {"a": 5.738, "c": 13.932}, "sites": [["Co", "6c", 0, 0, 0.3763], ["Co", "9d", 0.5, 0, 0.5], ["Al", "3a", 0, 0, 0], ["O", "6c", 0, 0, 0.2363], ["O", "18h", 0.1473, 0.8527, 0.0868]], "relaxed_in": "r²SCAN+U (U = 2.3 eV on Co)", "starting_structure": "a guess, made by putting other elements into another crystal's structure, and relaxing or resizing it with learned potentials"}, "ground_state": {"method": "r²SCAN+U", "program": "dft", "energy_above_hull_meV_per_atom": 0, "magnetic_order": "antiferromagnetic"}, "notes_on_the_results": {"notes": ["Every transition is moved up by 0.99 eV, which makes the least direct gap 3.43 eV, as in HSE06. The band gap in HSE06 is 3.37 eV, and without phonons nothing is absorbed between the two.", "The transition across r²SCAN+U's least direct gap is forbidden or nearly so: its Kane energy 2|p|²/m is under 0.01 eV. The first transition at that point whose mean Kane energy is 1 eV or more lies 1.78 eV higher.", "The polarisations' onsets lie close together: their spread, from where one reaches 1 per μm to where all do, is 0.04 eV.", "Up to 10 eV, the mean ε₂, smoothed, has peaks of 5.7 at 4.5 eV and 6.3 at 6.7 eV."]}, "run_times": {"this_property": ["HSE06 single point with band energies (28 atoms, 32 k-points, bands at 1 k-point, spin-polarised): 73 s on 16 vCPUs (AMD EPYC).", "r²SCAN+U single point with independent-particle optics, 2 runs (28 atoms, 200 k-points, spin-polarised): 62 s (1 k-point for the optics, 87 empty bands) and 29 min (116 empty bands) on 16 vCPUs (AMD EPYC).", "Together these used 8.3 vCPU-hours."]}}